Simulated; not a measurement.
{"formula": "CrH", "space_group": "P6_3/mmc", "property": "the elastic constants, and the bulk, shear and Young's moduli", "method": {"name": "small strains, starting from the crystal as relaxed in PBEsol", "program": "our DFT code", "run_in": "PBEsol", "as_run": ["Our DFT code strained the relaxed crystal, in PBEsol."], "in_general": "The cell is strained slightly along each independent direction, its atoms are relaxed, and the elastic constants are read from the stresses, in the ground state's own method and magnetic order. The moduli are Hill's means for a dense polycrystal at 0 K. They say how a perfect crystal gives at first, and nothing of when it yields or breaks. Our DFT code, VASP or ABINIT gives the forces and stresses, and our own scripts fit the constants to them. Outside our DFT code they also relax the atoms, and they correct VASP's stress for its cutoff."}, "notes": ["Our DFT code strained the relaxed crystal, in PBEsol."], "structure": {"cell": {"a": 2.645, "c": 4.298}, "sites": [["Cr", "2c", "1/3", "2/3", 0.25], ["H", "2a", 0, 0, 0]], "relaxed_in": "PBEsol", "starting_structure": "a calculated one from the Alexandria database"}, "values": {"bulk_modulus_in_GPa": 271, "shear_modulus_in_GPa": 174, "Young's_modulus_in_GPa": 430}, "notes_on_the_results": {"notes": ["Elastic constants in GPa (atoms relaxed under strains of about 2%, x along a and y in the plane of a and b): C₁₁ = 472, C₁₂ = 182, C₁₃ = 155, C₃₃ = 510, C₄₄ = 209.", "A polycrystal, by Hill's mean: bulk modulus 271 GPa, shear modulus 174 GPa, Young's modulus 430 GPa, Poisson's ratio 0.24."]}, "run_times": {"this_calculation": ["Our DFT code, PBEsol relaxation in a fixed cell for the elastic constants, 3 runs (4 atoms, 13,328 k-points): from 1 s (1 step) to 10 s (3 steps) on 16 vCPUs (AMD EPYC), summing to 21 s.", "Our DFT code, PBEsol relaxation in a fixed cell for the elastic constants (4 atoms, 13,328 k-points, 1 step): 3 s on 4 vCPUs (AMD EPYC).", "Together these used 5.8 vCPU-minutes."]}}